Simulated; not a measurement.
{"formula": "Mg2Ge3O8", "space_group": "C2/m", "property": "point defect", "of": {"defect": "interstitial H"}, "method": {"name": "DD-RSH-CAM supercell at one k-point, with the atoms held where r²SCAN left them after a search in PBEsol, and corrected for its size", "program": "VASP 6.6.1, with our DFT code for the band gap and the permittivities, and pydefect 0.10.1 for the correction", "known_error": "This sort of defect wasn't checked systematically, but donors' levels deeper than 0.1 eV were 0.4 eV from measured ones on average, and anion vacancies' 0.2 eV."}, "notes": ["Charges from +1 to −1 were calculated, in a supercell of 78 atoms whose images lie 9.8 Å apart. There, at one mean-value k-point, away from Γ, VASP relaxed eleven defect structures with PBEsol, and then, with r²SCAN, the best at each charge that the defect held. A relaxation stops, often at its first step in the second functional, once it is predicted to gain under 4 meV more in the first or 8 meV in the second, and that gain is counted. One that runs out of steps may have up to 50 meV left. The size correction (after Kumagai and Oba) uses a static permittivity of 7.5 to 10.8 by axis.", "Only its likeliest places were calculated, so a lower one may have been missed. Only the nearest neighbours are listed, so longer bonds may be left out.", "In our tests on nine oxides of Zn, Cd or main-group metals, DD-RSH-CAM's gap was always wider than the measured one, by 0.7 eV on average. So this gap may be too wide, and levels may lie nearer one edge or both than is given.", "The remaining notes are on the crystal's structure and ground state.", "The gap in r²SCAN is typically 20 to 30% too narrow, by our tests."], "caution": "Some of these results are doubtful; see the notes after them.", "structure": {"cell": {"a": 9.912, "b": 5.691, "c": 4.882, "beta": 102.67}, "sites": [["Mg", "4i", 0.2874, 0, 0.8953], ["Ge", "2a", 0, 0, 0], ["Ge", "4h", 0, 0.2603, 0.5], ["O", "4i", 0.0999, 0, 0.3728], ["O", "4i", 0.3946, 0, 0.5992], ["O", "8j", 0.1135, 0.2262, 0.8697]], "relaxed_in": "r²SCAN", "starting_structure": "a calculated one from the Alexandria database"}, "values": {"host_band_gap_eV": 7.21, "stable_charges": [1, -1], "further_charges_may_be_stable": true, "transition_levels": [{"charges": "+1/-1", "above_valence_band_eV": 6.39, "below_conduction_band_eV": 0.82}]}, "ground_state": {"method": "r²SCAN", "program": "our DFT code", "energy_above_hull_meV_per_atom": 37, "magnetic_order": "none"}, "notes_on_the_results": {"notes": ["VASP then ran DD-RSH-CAM on three of the defect's structures and on the perfect cell, with the atoms held. Those are the states that were stable in r²SCAN or might become so, and the hybrid hasn't tested any other charge. The valence-band top is the perfect cell's highest level, moved by r²SCAN's step from its k-point to the true top, and the gap of 7.2 eV is DD-RSH-CAM's by our DFT code. DD-RSH-CAM's share of exact exchange falls from 100% at short range to 30% at long range, which is the inverse of the crystal's electronic permittivity, and is half way between at 0.3 Å.", "As the Fermi level rises through the gap, the defect's charge goes from +1 to −1. (+1/−1) lies 6.39 eV above the valence-band top and 0.82 eV below the conduction-band bottom. It takes more than one electron at once (negative U), and there the charge 0 lies 0.43 eV higher.", "Counting from the valence-band top, the study from r²SCAN's energies, in HSE06's gap of 5.3 eV, has (+1/0) at 4.73 eV. That puts (+1/0) 0.59 eV below HSE06's conduction-band bottom. That study's energy at a charge of 0 isn't plain r²SCAN's, whose self-interaction tends to spread a carrier. The trapped electron's energy is taken from its orbital, as calculated in the same structure without that carrier. Not all of that study's levels are settled.", "At a charge of +1, it has 1 O at 1.03 Å. At a charge of −1, it has 1 Ge at 1.48 Å, and one O atom has moved 0.9 Å away from it.", "At a charge of −1, DD-RSH-CAM leaves a force of 0.7 eV/Å, net of any in the perfect cell, on an atom, so that state might gain up to some tenths of an eV by relaxing. With self-interaction taken out, the study in r²SCAN traps an electron 0.59 eV from the conduction-band bottom, at a charge of 0. Methods can differ by half an eV or more on such a carrier, even on one structure.", "No starting structure put a second electron into the first one's distortion, so a state with two may lie lower than any here, which would deepen its level or add one."]}, "run_times": {"this_property": ["Our DFT code, r²SCAN DFPT permittivity and Born charges with their ground state (13 atoms, 64 k-points, further k-points of its own for the field's response): 11 s on 16 vCPUs (AMD EPYC).", "Our DFT code, RPA@r²SCAN dielectric matrix at one q-point with its ground state (13 atoms, 6 k-points, 1,206 empty bands, 150 eV screening cutoff): 22 s on 16 vCPUs (AMD EPYC).", "Our DFT code, DD-RSH-CAM single point (13 atoms, 48 k-points): 33 s on 16 vCPUs (AMD EPYC).", "Our DFT code, DD-RSH-CAM's screened stand-in single point with band energies (13 atoms, 48 k-points, bands at 1 k-point): 42 s on 16 vCPUs (AMD EPYC).", "Our DFT code, r²SCAN single point (13 atoms, 64 k-points): 5 s on 4 vCPUs (AMD EPYC 9R45).", "Our DFT code, HSE06 single point with band energies (13 atoms, 48 k-points, bands at 1 k-point): 29 s on 16 vCPUs (AMD EPYC).", "Our DFT code, r²SCAN single point with band energies (13 atoms, 150 k-points, bands at 4 k-points): 8 s on 4 vCPUs (Intel Xeon Platinum 8488C).", "Our DFT code, r²SCAN DFPT Γ-point phonons, permittivity and Born charges with their ground state (13 atoms, 64 k-points, further k-points of its own for the field's response): 82 s on 4 vCPUs (Intel Xeon Platinum 8259CL).", "pydefect, finite-size charge corrections, 17 runs: 2 to 3 s each on 4 vCPUs, summing to 40 s.", "Its runs, timed or not, include those on the perfect crystal, and the semilocal search for the defect's structures."]}}